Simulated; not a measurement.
{"formula": "Li5ReO6", "space_group": "C2/m", "property": "spin–orbit splittings at the band edges", "method": {"name": "r²SCAN with spin–orbit coupling", "program": "dft", "known_error": "In our tests on 11 semiconductors with no atom heavier than tellurium, r²SCAN's split-off energies were typically 5% under the measured ones (in Carrier and Wei, arXiv:cond-mat/0403409), while its gaps are usually too narrow, and its spin splittings have had only one test against measurement (Sakano et al., arXiv:1205.3005)."}, "notes": ["The bands, and so the gap, were made self-consistent with spin–orbit coupling, with no atom moved.", "The crystal has an inversion, which with time reversal keeps every level twofold, so no band's spins are split.", "Coordinates of k are in the reciprocal axes of the conventional cell.", "The remaining notes are on the crystal's structure and ground state.", "The gap in r²SCAN is typically 20 to 30% too narrow, by our tests."], "structure": {"cell": {"a": 5.029, "b": 8.676, "c": 4.997, "beta": 110.03}, "sites": [["Li", "2a", 0, 0, 0], ["Li", "4g", 0, 0.3233, 0], ["Li", "4h", 0, 0.1663, 0.5], ["Re", "2d", 0, 0.5, 0.5], ["O", "4i", 0.2717, 0, 0.7266], ["O", "8j", 0.2304, 0.3468, 0.734]], "relaxed_in": "r²SCAN", "starting_structure": "a measured one from the Crystallography Open Database"}, "values": {"r²SCAN_gap_without_the_coupling_eV": 2.64, "r²SCAN_gap_with_the_coupling_eV": 2.56, "valence_top_at": "zone-boundary point k = (0, 1, 0)", "conduction_bottom_at": "zone-boundary point k = (0.5, 0.5, −0.5)", "valence_spin_splitting_meV": 0, "valence_spin_splitting_coefficient_α_eV_Å": 0, "conduction_spin_splitting_meV": 0, "conduction_spin_splitting_coefficient_α_eV_Å": 0}, "ground_state": {"method": "r²SCAN", "program": "dft", "energy_above_hull_meV_per_atom": 0, "magnetic_order": "none"}, "notes_on_the_results": {"notes": ["Without the coupling, neither edge is a threefold level that lies clear of the other bands, so no split-off energy is given."]}, "run_times": {"this_property": ["r²SCAN+SOC single point with band energies (12 atoms, 100 k-points, with a search for the band edges over many further k-points): 7 s on 16 vCPUs (AMD EPYC)."]}}